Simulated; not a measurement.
{"formula": "TiTa3N4", "space_group": "Pm-3m", "property": "core-level shift in X-ray photoemission", "of": {"line": "Ta 4f", "reference": "tantalum, in space group 229"}, "method": {"name": "r²SCAN without spin–orbit coupling, with a core electron lifted to the Fermi level on one atom in a supercell of 64 atoms, and the valence electrons relaxed (ΔSCF). Our own script subtracts the reference crystal's result", "program": "VASP 6.6.1", "known_error": "In our tests on 43 lines of metals it missed the measured shifts by 0.3 eV on average, and Pd's and Pt's in intermetallics were about 0.6 too high."}, "notes": ["A positive shift is a higher binding energy than the reference's. The initial-state part is from the level's depth in the ground state, and the screening part is positive where the hole is screened less well than in the reference. Satellites, vibrations and surfaces are left out.", "The level's depth is from the crystal's own cell, and the screening part from two runs of the supercell with the same settings, with the hole and without. There the hole's atom is a species of its own, and the others may have softer PAW files.", "The reference was calculated at its measured structure."], "structure": {"cell": {"a": 4.361}, "sites": [["Ti", "1a", 0, 0, 0], ["Ta", "3c", 0, 0.5, 0.5], ["N", "1b", 0.5, 0.5, 0.5], ["N", "3d", 0.5, 0, 0]], "relaxed_in": "r²SCAN", "starting_structure": "an ordered model of a disordered alloy, made by putting other elements into a structure from the Materials Project or the Crystallography Open Database and relaxing it with the learned potential PET-OMat"}, "values": {"binding_energy_from_the_fermi_level_eV": 23.94, "binding_energy_shift_eV": 2.34, "initial_state_part_eV": 2.5, "screening_part_eV": -0.16, "counted_from": "the Fermi level", "reference_counted_from": "the Fermi level"}, "ground_state": {"method": "r²SCAN", "program": "our DFT code", "energy_above_hull_meV_per_atom": 265, "magnetic_order": "none"}, "run_times": {"this_property": ["VASP, r²SCAN ground state with its core levels, 2 runs: 19 s (1 atom, 23×23×23 k-mesh) and 45 s (8 atoms, 1,024 k-points) on 16 vCPUs (AMD EPYC).", "VASP, r²SCAN ΔSCF core-level binding energy from a ground state and a core-hole run, 2 runs: 5.0 min (27 atoms, 4×4×4 k-mesh) and 18 min (64 atoms, 32 k-points) on 16 vCPUs.", "Together these used 6.4 vCPU-hours.", "Its runs, timed or not, include those on its reference."]}}